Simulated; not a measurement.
{"series": "Ti in place of Al at the dislocations of AlSb", "what_changes": "the dislocation", "about": "These values are gathered from the members' own records, and the series may have further members that aren't given here. A pair of members is compared in the methods that have both. The methods disagree on it if two put it in opposite orders, each by more than any stated margin, and it's otherwise too close to tell if one is within that margin. Signs are counted likewise. A percentage is null where the mean size is within the margin. Agreement between methods doesn't show that they're right.", "quantities": [{"quantity": "the binding energy at the best place found, with the Fermi level at mid-gap unless a note says otherwise, in eV (positive for attraction)", "methods_and_checks": ["Plane-wave PAW DFT, on periodic arrays of dislocations 1 to 4 nm apart. r²SCAN relaxed the structures, and the other methods are single points. This kind of calculation missed its small check against measurements. In Si, r²SCAN binds neutral O 44% and neutral B 90% more strongly than measured, and neutral Au 53% more weakly, though measurements average over sites. A weaker check of sites, mostly against images of nitride alloys, passed with 9 of 10: in eight cases in GaN, AlN and diamond (four from one experiment) r²SCAN puts the solute on the observed side of the core, as its size alone would, and in GaN it picks the dislocation that gathers more Al, but not the one that gathers more Mg. Binding energies in other hosts, and the charge levels, are unchecked."], "members": [{"member": "30° Shockley partial (Al core)", "r²SCAN": 0.34, "HSE06": 0.35, "dielectric-dependent r²SCAN hybrid": 0.36}, {"member": "30° Shockley partial (Sb core)", "note": "Its charge is −2 at the core and 0 in the perfect crystal. Its record lists doubts."}, {"member": "90° Shockley partial (Al core; double period)", "r²SCAN": 0.41, "HSE06": 0.41, "dielectric-dependent r²SCAN hybrid": 0.42}, {"member": "90° Shockley partial (Sb core; double period)", "note": "Its charge is −2 at the core and 0 in the perfect crystal. Its Fermi level is 40% of the way up the gap. Its record lists doubts."}]}]}